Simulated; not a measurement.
{"formula": "Cu6Au5Ge", "space_group": "Immm", "property": "Bader charges", "method": {"name": "r²SCAN, with Bader's analysis of the density", "program": "our DFT code", "known_error": "In our tests on over 100 crystals, our DFT code's and VASP's mean charges of an element differed by 0.01 e in the median, and by about 0.3 e at most, in perchlorates, where our DFT code's match a calculation with all the electrons."}, "notes": ["Sites are numbered by element in the order of the structure's list, and are given only where an element's atoms differ by 0.05 e or more.", "A Bader charge is not an oxidation state: in a salt it's usually smaller, and in an alloy it also counts how the atoms share the space.", "Our own script averages the atoms' charges, and gives any maximum of the density on a bond between two like atoms of a non-metal or metalloid to those atoms.", "Electrons between the atoms, as in an electride, count as an atom's unless the density has a maximum there.", "The values leave out spin–orbit coupling."], "values": {"mean_charges_e": {"Cu": 0.31, "Au": -0.38, "Ge": 0.03}, "charges_of_unlike_sites_e": {"Au1": -0.41, "Au2": -0.35, "Au3": -0.41}, "mean_basin_volumes_Å3": {"Cu": 11.0, "Au": 18.3, "Ge": 14.9}}, "structure": {"cell": {"a": 4.363, "b": 6.048, "c": 13.078}, "sites": [["Cu", "4g", 0, 0.2787, 0], ["Cu", "8l", 0, 0.234, 0.3412], ["Au", "2b", 0, 0.5, 0.5], ["Au", "4i", 0, 0, 0.1615], ["Au", "4j", 0.5, 0, 0.3181], ["Ge", "2c", 0.5, 0.5, 0]], "relaxed_in": "r²SCAN", "starting_structure": "a calculated one from the Alexandria database"}, "ground_state": {"method": "r²SCAN", "program": "our DFT code", "energy_above_hull_meV_per_atom": 34, "magnetic_order": "none"}, "run_times": {"this_property": ["Our DFT code, r²SCAN single point with Bader charges (12 atoms, 480 k-points): 78 s on 4 vCPUs (Intel Xeon)."]}}